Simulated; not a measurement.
{"material": "amorphous Hf₇₀Mg₃₀ oxynitride with 31% N", "family": "amorphous high-κ oxides", "design": {"base": "Hf", "second": "Mg", "second_percent": 30, "third": null, "third_percent": 0, "fourth": null, "fourth_percent": 0, "nitrogen": 31}, "nominal_atomic_percent": {"Hf": 28.32, "Mg": 12.14, "N": 18.46, "O": 41.09}, "method": "One cell of this glass, which learned potentials quenched from the melt and DFT then relaxed. One cell's values scatter about the glass's. Springs kept the hot anions from pairing. So fast a quench leaves more disorder than a real glass has, and the composition may really crystallise or unmix. VASP then calculated the cells in r²SCAN+rVV10 at one k-point, without spin. A cell counts as relaxed if no force is over 0.15 eV/Å. A learned potential proposes how the ions follow a strain or a field, and directions in which it slides are pinned. That can leave one cell's modulus a fifth too high. The moduli are Voigt's averages, an upper bound. Neighbours are counted within 1.32 times the cation's usual distance to its three nearest anions, and their means are over the cations. The mean bond length averages each kind of bond's median. The formation energy is from the elements' crystals and molecules, whose runs had their own cutoff and k-meshes, with no correction. The electrons' responses are plain r²SCAN's. The spectrum is of independent electrons on a finer mesh, with the empty bands raised by HSE06's shift. Tauc's line is fitted where α is 30,000 to 200,000 per cm, and no gap is given where it ends well below the cells' lowest transitions. The index is at 633 nm, from ε∞ in a finite field, with that spectrum's dispersion.", "check_against_measurements": {"summary": "Against measurements on dense films and bulk glasses of oxides and oxynitrides, this method's mean error, and its root-mean-square error in a change, were: density 1% low and 5% (45 cases); Young's modulus 18% low and 21% (29 cases); index 1% high and 3% (34 cases); dielectric constant κ 3% low and 37% (76 cases); Tauc gap 13% low and 23% (31 cases, and 1 with no value). Over amorphous materials of all sorts, they were 1% high and 2% for 50 bond lengths, and 1% high and 13% for 53 coordination numbers. No formation energy or thermal conductivity was compared.", "properties": {"density": {"bar": "met", "least_change_taken_as_resolved": "12%"}, "Young's modulus": {"bar": "missed, with an error in a change of 21% (23% among films), against a bar of 11% and 64% for predicting no change", "least_change_taken_as_resolved": "26%"}, "refractive index": {"bar": "missed, with an error in a change of 4.1% among films, against a bar of 3.5% and 19% for predicting no change", "least_change_taken_as_resolved": "7%"}, "dielectric constant κ": {"bar": "missed, with an error in a change of 37% (45% among films), against a bar of 15% and 90% for predicting no change", "least_change_taken_as_resolved": "57%"}, "Tauc gap": {"bar": "missed, with an error in a change of 23%, against a bar of 9% and 39% for predicting no change", "least_change_taken_as_resolved": "26%"}, "mean bond length": {"bar": "missed, with an error in a change of 2.7% among films, against a bar of 2% and 22% for predicting no change", "least_change_taken_as_resolved": "4%"}, "mean coordination number": {"bar": "missed, with an error in a change of 13% (15% among films), against a bar of 10% and 69% for predicting no change", "least_change_taken_as_resolved": "17%"}}}, "atoms_in_the_cell": {"Hf": 28, "Mg": 12, "N": 18, "O": 41}, "density_g_per_cm3": 8.164, "youngs_modulus_gpa": 137.497, "mean_coordination": 5.375, "mean_bond_length_angstrom": 2.084, "formation_energy_ev_per_atom": -2.881, "static_dielectric_constant": 17.442, "refractive_index": 2.196, "tauc_gap_ev": 4.005, "bulk_modulus_gpa": 129.665, "shear_modulus_gpa": 51.954, "electronic_dielectric_constant": 4.6, "hse06_gap_between_levels_at_gamma_ev": 3.86, "failures": [], "structure_from_the_learned_potential": {"cubic_cell_side_angstrom": 10.801, "positions_angstrom": {"Hf": [[9.475, 0.493, 7.185], [6.064, 0.97, 2.604], [0.288, 3.421, 1.324], [2.804, 4.736, 2.839], [7.384, 6.65, 8.811], [0.271, 4.577, 4.841], [10.572, 3.805, 9.091], [4.4, 5.989, 0.074], [9.591, 8.882, 9.87], [0.39, 8.632, 4.527], [6.097, 7.515, 5.181], [6.231, 1.415, 6.047], [8.374, 9.458, 2.556], [3.986, 7.693, 2.572], [8.3, 3.787, 6.593], [4.166, 0.616, 8.166], [10.44, 6.639, 7.115], [5.809, 4.537, 3.849], [8.694, 6.216, 3.808], [0.56, 6.531, 1.4], [2.963, 6.749, 5.937], [5.77, 8.87, 0.141], [1.176, 0.896, 9.656], [5.183, 4.02, 7.719], [2.179, 8.695, 10.114], [3.79, 9.926, 5.176], [2.913, 1.826, 4.385], [3.853, 2.91, 0.382]], "Mg": [[1.68, 2.484, 6.897], [6.949, 0.799, 9.381], [5.393, 8.727, 7.894], [8.625, 2.198, 3.834], [2.57, 5.313, 8.63], [7.546, 6.563, 1.099], [1.369, 9.892, 7.152], [7.642, 3.667, 1.383], [7.383, 3.546, 9.492], [0.406, 9.579, 1.659], [3.107, 0.06, 1.628], [9.101, 1.28, 0.563]], "N": [[2.73, 0.024, 3.59], [3.177, 1.121, 6.347], [10.297, 6.805, 5.052], [5.52, 7.219, 1.38], [10.183, 4.659, 6.991], [0.398, 8.103, 0.112], [4.553, 6.283, 4.068], [2.772, 6.294, 1.509], [10.682, 2.154, 10.413], [2.279, 2.994, 1.664], [0.1, 4.958, 10.764], [7.005, 4.822, 7.893], [0.433, 4.901, 2.812], [4.345, 4.291, 9.64], [5.778, 1.983, 8.037], [9.297, 7.329, 8.581], [8.269, 1.65, 5.958], [2.126, 8.733, 5.586]], "O": [[9.057, 4.087, 4.577], [7.371, 5.239, 2.563], [4.025, 3.464, 3.959], [4.48, 8.01, 6.334], [7.863, 0.393, 3.379], [5.38, 10.392, 6.658], [6.61, 10.07, 1.513], [3.715, 9.114, 0.763], [4.625, 1.252, 1.22], [6.752, 2.793, 2.975], [0.492, 1.19, 7.658], [1.178, 2.765, 5.011], [5.506, 7.36, 9.438], [7.364, 2.096, 0.046], [5.034, 8.949, 3.913], [1.597, 3.631, 8.421], [9.35, 2.608, 2.034], [2.953, 6.905, 9.738], [7.507, 5.17, 10.559], [6.894, 7.699, 7.083], [6.069, 3.435, 5.696], [7.701, 8.071, 3.976], [3.095, 1.578, 9.631], [10.356, 9.803, 6.206], [9.279, 7.2, 2.089], [5.137, 0.956, 4.352], [1.575, 6.651, 7.464], [9.365, 10.146, 0.829], [7.714, 8.128, 10.602], [1.287, 8.086, 2.802], [8.563, 10.579, 8.799], [3.787, 5.218, 7.0], [2.109, 5.405, 4.733], [7.094, 5.741, 5.083], [1.597, 10.579, 0.472], [4.702, 4.38, 1.592], [5.544, 10.2, 9.357], [8.85, 2.803, 8.36], [2.959, 9.759, 8.474], [10.161, 9.859, 3.316], [0.48, 9.81, 8.977]]}}, "structure_relaxed_by_dft": {"cubic_cell_side_angstrom": 10.802, "positions_angstrom": {"Hf": [[9.489, 0.493, 7.184], [6.052, 0.932, 2.635], [0.285, 3.403, 1.334], [2.788, 4.728, 2.861], [7.37, 6.648, 8.819], [0.264, 4.573, 4.861], [10.573, 3.839, 9.08], [4.427, 5.985, 0.082], [9.58, 8.883, 9.873], [0.414, 8.649, 4.508], [6.088, 7.508, 5.16], [6.256, 1.412, 6.045], [8.372, 9.456, 2.57], [3.913, 7.719, 2.579], [8.296, 3.815, 6.583], [4.182, 0.617, 8.177], [10.442, 6.695, 7.095], [5.802, 4.531, 3.835], [8.687, 6.214, 3.805], [0.556, 6.513, 1.379], [2.964, 6.756, 5.932], [5.765, 8.867, 0.153], [1.187, 0.9, 9.652], [5.178, 4.026, 7.708], [2.17, 8.702, 10.11], [3.813, 9.923, 5.206], [2.936, 1.81, 4.382], [3.871, 2.902, 0.398]], "Mg": [[1.706, 2.476, 6.894], [6.946, 0.782, 9.389], [5.396, 8.721, 7.891], [8.622, 2.18, 3.836], [2.591, 5.335, 8.63], [7.54, 6.56, 1.1], [1.367, 9.904, 7.16], [7.627, 3.64, 1.39], [7.351, 3.534, 9.479], [0.4, 9.578, 1.651], [3.101, 0.066, 1.628], [9.1, 1.275, 0.526]], "N": [[2.735, 10.799, 3.592], [3.19, 1.115, 6.358], [10.31, 6.82, 5.02], [5.508, 7.236, 1.4], [10.176, 4.705, 6.967], [0.395, 8.104, 0.112], [4.535, 6.286, 4.07], [2.785, 6.267, 1.508], [10.689, 2.172, 10.388], [2.29, 2.974, 1.678], [0.098, 4.961, 10.775], [6.995, 4.832, 7.882], [0.457, 4.891, 2.807], [4.35, 4.286, 9.635], [5.808, 1.986, 8.046], [9.284, 7.319, 8.594], [8.291, 1.666, 5.961], [2.126, 8.736, 5.601]], "O": [[9.059, 4.09, 4.56], [7.377, 5.224, 2.55], [4.03, 3.467, 3.976], [4.474, 8.044, 6.313], [7.826, 0.357, 3.455], [5.402, 10.399, 6.663], [6.634, 10.072, 1.515], [3.71, 9.123, 0.775], [4.638, 1.242, 1.23], [6.744, 2.76, 2.983], [0.513, 1.172, 7.648], [1.2, 2.779, 5.015], [5.492, 7.373, 9.445], [7.362, 2.095, 0.036], [5.036, 8.958, 3.903], [1.595, 3.66, 8.395], [9.351, 2.571, 2.03], [2.956, 6.912, 9.766], [7.466, 5.166, 10.554], [6.881, 7.679, 7.072], [6.069, 3.425, 5.701], [7.691, 8.064, 3.964], [3.107, 1.593, 9.632], [10.349, 9.772, 6.215], [9.28, 7.205, 2.088], [5.1, 0.959, 4.38], [1.565, 6.663, 7.476], [9.363, 10.147, 0.833], [7.708, 8.125, 10.6], [1.363, 8.106, 2.789], [8.58, 10.601, 8.809], [3.8, 5.264, 7.011], [2.093, 5.409, 4.745], [7.083, 5.726, 5.068], [1.594, 10.588, 0.471], [4.72, 4.369, 1.602], [5.54, 10.194, 9.355], [8.857, 2.85, 8.357], [2.954, 9.773, 8.47], [10.169, 9.873, 3.305], [0.479, 9.8, 8.988]]}}, "run_times": ["melt and quench on the learned potential PET-MAD-S 1.6 (with VASP's single points, to correct its pressure), 6 runs (96 to 99 atoms): 3,506 to 8,001 s each on 4 vCPUs (AMD EPYC, Intel Xeon).", "r²SCAN+rVV10 relaxation in VASP, 6 runs (96 to 99 atoms): 360 to 740 s each on 16 vCPUs (AMD EPYC, Intel Xeon).", "r²SCAN response to a field in VASP, 4 runs (96 to 99 atoms): 803 to 1,455 s each on 16 vCPUs (AMD EPYC, Intel Xeon).", "r²SCAN+rVV10 force constants in VASP, 4 runs (96 to 99 atoms): 467 to 797 s each on 16 vCPUs (AMD EPYC, Intel Xeon).", "r²SCAN+rVV10 elastic constants in VASP, 6 runs (96 to 99 atoms): 842 to 3,415 s each on 16 vCPUs (AMD EPYC, Intel Xeon).", "HSE06 levels in VASP, 4 runs (96 to 99 atoms): 194 to 282 s each on 16 vCPUs (AMD EPYC, Intel Xeon).", "r²SCAN optical spectrum in VASP, 4 runs (96 to 99 atoms): 539 to 571 s each on 16 vCPUs (AMD EPYC, Intel Xeon)."]}